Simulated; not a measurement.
{"material": "amorphous Fe₆₉P₂₄B₇", "nominal_atomic_percent": {"B": 7.0, "Fe": 69.0, "P": 24.0}, "how_its_cells_were_made": "The learned potential PET-OMat-S 1.0 cooled 4 melts of about 100 atoms (starting temperature 2100 to 2400 K) at 58 to 67 K/ps, with its pressure corrected to DFT's, to 45% of their starting temperature, and then to 300 K in a few ps. VASP, in r²SCAN at one k-point, with collinear spin from a ferromagnetic start, then relaxed each glass's atoms and volume at 0 K. So fast a quench leaves more disorder than a real glass has, and the composition may really crystallise or unmix.", "cell": "Number 3 of 4. One cell's values scatter about the glass's.", "atoms_in_the_cell": {"B": 7, "Fe": 67, "P": 23}, "structure": {"method": "A learned potential's quench, relaxed in r²SCAN by VASP.", "cubic_cell_side_angstrom": 10.344, "positions_angstrom": {"B": [[0.48, 6.9, 4.11], [5.57, 3.13, 9.25], [4.01, 2.02, 5.85], [5.22, 8.61, 4.48], [6.62, 3.19, 1.75], [6.68, 7.63, 4.5], [0.12, 0.44, 7.6]], "Fe": [[9.62, 2.29, 7.23], [1.73, 6.44, 2.44], [4.55, 9.17, 8.87], [3.5, 1.59, 9.31], [7.07, 5.6, 4.38], [7.02, 1.22, 6.8], [1.28, 4.82, 4.29], [5.24, 6.88, 2.76], [9.01, 4.61, 7.46], [10.12, 10.14, 0.95], [0.84, 1.34, 9.27], [10.33, 2.86, 3.59], [0.85, 8.63, 5.3], [10.06, 8.25, 2.66], [3.68, 8.49, 6.38], [8.68, 0.61, 8.91], [7.65, 2.87, 8.73], [5.21, 2.86, 7.28], [1.02, 0.21, 3.32], [8.81, 9.94, 6.62], [1.39, 1.91, 1.6], [3.34, 4.21, 5.8], [7.38, 3.43, 6.08], [8.76, 7.8, 4.75], [10.17, 6.07, 5.88], [7.75, 3.4, 3.48], [7.38, 1.59, 0.68], [2.15, 10.05, 7.68], [1.95, 5.83, 9.67], [3.69, 8.05, 0.96], [0.93, 7.83, 0.36], [4.82, 0.32, 4.71], [7.46, 6.49, 6.57], [4.53, 0.47, 7.15], [9.76, 6.06, 0.94], [4.39, 6.69, 9.27], [2.27, 10.07, 0.05], [9.37, 5.62, 3.27], [8.1, 8.3, 8.52], [0.65, 0.84, 5.74], [7.19, 9.76, 4.26], [1.3, 4.68, 7.33], [10.32, 3.94, 9.68], [6.59, 9.11, 0.07], [0.13, 9.16, 8.88], [2.62, 2.05, 4.43], [9.85, 6.5, 8.87], [6.39, 4.92, 8.25], [2.48, 2.21, 7.19], [5.04, 4.4, 2.43], [5.15, 3.1, 4.55], [6.29, 4.57, 0.25], [3.33, 0.44, 2.27], [3.25, 8.51, 3.83], [1.33, 7.35, 7.5], [5.35, 9.27, 2.48], [5.9, 1.55, 2.76], [3.93, 4.33, 8.84], [6.26, 8.71, 6.35], [2.68, 3.99, 0.86], [4.88, 2.48, 0.75], [4.89, 6.69, 5.22], [8.93, 1.17, 2.66], [5.91, 1.13, 9.25], [2.29, 6.68, 5.34], [7.64, 7.7, 2.35], [8.63, 3.8, 1.22]], "P": [[9.51, 7.83, 6.98], [7.21, 5.42, 2.14], [2.56, 8.18, 9.12], [1.98, 3.31, 9.15], [2.6, 10.29, 5.27], [3.3, 6.11, 7.34], [7.07, 1.64, 4.63], [5.67, 4.82, 6.13], [9.16, 4.26, 5.1], [8.29, 5.04, 9.61], [0.71, 4.36, 1.91], [7.38, 10.04, 1.98], [1.03, 3.03, 5.67], [3.56, 2.72, 2.58], [9.49, 10.08, 4.44], [9.54, 1.95, 0.28], [1.86, 8.9, 2.08], [4.13, 5.68, 0.83], [3.5, 5.56, 3.75], [8.9, 8.11, 0.23], [4.66, 0.08, 0.49], [6.74, 9.87, 8.13], [6.21, 7.28, 8.33]]}}, "density": {"method": "The volume that VASP's r²SCAN gave after the learned potential's quench.", "known_error": "Against 31 measured amorphous metals it was 3% high on average, and its root-mean-square error in a change was 9%.", "g_per_cm3": 6.8}}